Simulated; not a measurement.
{"formula": "CuZn3W4O16", "space_group": "P2", "property": "spontaneous polarisation and its reversal", "method": {"name": "r²SCAN, by the Berry phase along a path from a relaxed non-polar structure, at 0 K", "program": "The DFT code, with our own scripts for that structure, the path, the branch and the barrier", "known_error": "In our tests on 22 ferroelectric phases, the polarisation at 0 K was typically 28% from the one measured at finite temperature and usually too high, by half or more in all five with barriers under 5 meV per atom. At worst it was 6.6 times the measured one in SrBi₂Ta₂O₉ and 3.5 times in Sn₂P₂S₆, or 1.9 and 2.3 times other published values, which we took up only after seeing those misses. No measurement tests the barrier or the field."}, "notes": ["The polarisation by this route is the change from the reference, a non-polar structure halfway to the reversed crystal, on the one branch that the Berry phase follows over 10 points of a path from there to the crystal, which are interpolated and not relaxed. It is the charge that this route carries, and one that moves other atoms, or turns whole molecules, can give another size or the opposite sign.", "The reference was relaxed with its symmetry held, and is given with its own axes, origin and order of sites.", "The shifts of the crystal's sites run from the reference to the crystal, and are measured from the mean of the O atoms.", "The reference is the top of the path. Another route could be easier.", "Of six far references that were found, DFT was given only the one that a learned potential, PET-OMat, chose after relaxing each itself. No value here is the potential's.", "References were sought only in the crystal's primitive cell. An antipolar order that needs a larger cell wasn't tried, and could lie far lower, even below the crystal.", "The values leave out spin–orbit coupling.", "The remaining notes are on the crystal's structure and ground state.", "r²SCAN can choose the wrong magnetic order, or give one to a crystal that really has none."], "caution": "Some of these results are doubtful; see the notes after them.", "structure": {"cell": {"a": 6.669, "b": 5.762, "c": 6.846, "beta": 92.61}, "sites": [["Cu", "1a", 0, 0.0085, 0], ["Zn", "1d", 0.5, 0.0178, 0.5], ["Zn", "2e", 0.2509, 0.6549, 0.7489], ["W", "1b", 0, 0.1535, 0.5], ["W", "1c", 0.5, 0.1592, 0], ["W", "2e", 0.2494, 0.519, 0.251], ["O", "2e", 0.0422, 0.7095, 0.2008], ["O", "2e", 0.0495, 0.2314, 0.2374], ["O", "2e", 0.2038, 0.4424, 0.5152], ["O", "2e", 0.2068, 0.9609, 0.5514], ["O", "2e", 0.2859, 0.9719, 0.9547], ["O", "2e", 0.2991, 0.445, 0.9861], ["O", "2e", 0.4552, 0.2333, 0.2645], ["O", "2e", 0.4558, 0.7142, 0.2988]], "relaxed_in": "r²SCAN", "starting_structure": "a calculated one from the Materials Project"}, "values": {"spontaneous_polarisation_μC_per_cm2": null, "switching_barrier_upper_bound_meV_per_atom": 116, "polar_well_depth_upper_bound_meV_per_atom": 116, "ideal_switching_field_upper_bound_MV_per_cm": null, "polarisation_by_this_route_μC_per_cm2": 0.9, "its_components_along_the_axes_μC_per_cm2": {"b": -0.9}, "quanta_between_branches_μC_per_cm2": {"b": 35.1}, "shifts_along_the_polarisation_Å": {"Cu": 0.46, "Zn1": 0.41, "Zn2": -0.38, "W1": -0.87, "W2": 0.09, "W3": 0.4, "O1": 0.13, "O2": -0.37, "O3": 0.08, "O4": -0.36, "O5": 0.22, "O6": 0.0, "O7": 0.26, "O8": 0.04}, "reference_band_gap_eV": 1.16, "reference_energy_above_the_crystal_meV_per_atom": 116, "reference_structure": {"space_group": "C222", "cell": {"a": 9.256, "b": 9.645, "c": 6.278}, "sites": [["Cu", "2a", 0, 0, 0], ["Zn", "2b", 0, 0.5, 0], ["Zn", "4f", 0.2357, 0, 0.5], ["W", "4h", 0, 0.2679, 0.5], ["W", "4k", 0.25, 0.25, 0.9143], ["O", "8l", 0.1124, 0.1388, 0.6437], ["O", "8l", 0.1162, 0.3756, 0.81], ["O", "8l", 0.1319, 0.3678, 0.3678], ["O", "8l", 0.1442, 0.1399, 0.0787]]}}, "ground_state": {"method": "r²SCAN", "program": "dft", "energy_above_hull_meV_per_atom": 7, "magnetic_order": "ferromagnetic", "kind_of_order_is_decided_in_this_method": false}, "notes_on_the_results": {"notes": ["The polarisation is given as this route's and not as the crystal's, since the route carries so little charge for its barrier that a field is unlikely to drive it.", "No switching field is given, since the polarisation is under 1 μC/cm².", "The path has a gap at every point that was calculated.", "Another reference, in space group P2/m, lies 155 meV per atom above the crystal. Its unrelaxed path's barrier is 229 meV per atom. By that route the polarisation would be 140 μC/cm² along +b, since other atoms end in other places, and so more or less charge is carried across the crystal.", "Another reference, in space group P2/m, lies 152 meV per atom above the crystal. Its unrelaxed path's barrier is 236 meV per atom. By that route the polarisation would be 141 μC/cm² along −b, since other atoms end in other places, and so more or less charge is carried across the crystal.", "The search went on to far references, which take a large shear, or a shift of over 1.2 Å for some atom or 0.56 Å as a root mean square. Their paths' values are printed only for comparison, since a real crystal may well not switch by so long a route.", "A far one, in space group P-1, lies 214 meV per atom above the crystal. Its unrelaxed path's barrier is 556 meV per atom, and it carries 105 μC/cm².", "The remaining notes are on the crystal's structure and ground state.", "The magnetic order is undecided, since the lowest states are too close to rank with confidence.", "The gap depends on the order: in r²SCAN and on the same k-points, another state, with opposed spins and no net moment, has a gap that is 0.14 eV wider.", "Without a U, the gap in r²SCAN of a compound with moments on an open d shell can be several times too narrow."]}, "run_times": {"this_property": ["r²SCAN relaxation, 8 runs (24 atoms, spin-polarised): from 10 s (72 k-points, 2 steps) to 2.8 min (72 k-points, 17 steps) on 16 vCPUs, summing to 7.4 min.", "r²SCAN single point, 4 runs (24 atoms, spin-polarised): from 18 s (144 k-points) to 56 s (128 k-points) on 16 vCPUs, summing to 1.9 min.", "r²SCAN single point with band energies, 10 runs (24 atoms, spin-polarised): from 19 s (144 k-points, bands at 20 k-points) to 2.0 min (144 k-points, bands at 10 k-points) on 16 vCPUs, summing to 8.2 min.", "r²SCAN single point with Berry-phase polarisation, 55 runs (24 atoms, 80 k-points, spin-polarised): 11 to 83 s each on 16 vCPUs, summing to 29 min.", "The learned potential PET-OMat, screening of polarisation-switching paths (24 atoms, 6 paths): 56 s on 4 vCPUs (Intel Xeon).", "Together these used 12 vCPU-hours."]}}